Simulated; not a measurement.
{"formula": "MoO3", "space_group": "P6_3/m", "property": "spin–orbit splittings at the band edges", "method": {"name": "r²SCAN with spin–orbit coupling", "program": "dft", "known_error": "In our tests on 11 semiconductors with no atom heavier than tellurium, r²SCAN's split-off energies were typically 5% under the measured ones (in Carrier and Wei, arXiv:cond-mat/0403409), while its gaps are usually too narrow, and its spin splittings have had only one test against measurement (Sakano et al., arXiv:1205.3005)."}, "notes": ["The bands, and so the gap, were made self-consistent with spin–orbit coupling, with no atom moved.", "The crystal has an inversion, which with time reversal keeps every level twofold, so no band's spins are split.", "Coordinates of k are in the reciprocal axes of the conventional cell.", "The remaining notes are on the crystal's structure and ground state.", "In a wide-gap oxide of Ti, V, Nb, Ta, Mo or W, the gap in r²SCAN is typically 0 to 15% below the measured edge of absorption, by our tests."], "caution": "The crystal's structure or ground state is in some doubt; see the notes after the results.", "structure": {"cell": {"a": 10.745, "c": 3.692}, "sites": [["Mo", "6h", 0.1086, 0.461, 0.25], ["O", "6h", 0.0141, 0.2818, 0.25], ["O", "6h", 0.2153, 0.7155, 0.25], ["O", "6h", 0.5013, 0.422, 0.25]], "relaxed_in": "r²SCAN", "starting_structure": "a calculated one from the Open Quantum Materials Database"}, "values": {"r²SCAN_gap_without_the_coupling_eV": 3.19, "r²SCAN_gap_with_the_coupling_eV": 3.18, "valence_top_at": "K", "conduction_bottom_at": "near k = (0, 0, 0.42)", "valence_spin_splitting_meV": 0, "valence_spin_splitting_coefficient_α_eV_Å": 0, "conduction_spin_splitting_meV": 0, "conduction_spin_splitting_coefficient_α_eV_Å": 0}, "measured": ["Measured on MoO3 (α, orthorhombic): band gap 3.0 eV (bulk, approximate value).", "Measured on MoO3 (orthorhombic alpha-MoO3, Pnma): band gap 3.2 eV.", "Measured on MoO3 (Pnma): band gap 2.9 eV (direct)."], "ground_state": {"method": "r²SCAN", "program": "dft", "energy_above_hull_meV_per_atom": 45, "magnetic_order": "none"}, "notes_on_the_results": {"notes": ["Without the coupling, neither edge is a threefold level that lies clear of the other bands, so no split-off energy is given.", "The remaining notes are on the crystal's structure and ground state.", "The crystal lies 45 meV per atom above another structure of this formula, one from the Materials Project in space group P2_1/c.", "Another structure of this formula, a measured one (COD 9014987) in space group Pnma, lies 17 meV per atom below the crystal."]}, "run_times": {"this_property": ["r²SCAN+SOC single point with band energies (24 atoms, 54 k-points, with a search for the band edges over many further k-points): 20 s on 16 vCPUs (AMD EPYC)."]}}